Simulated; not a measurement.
{"formula": "HfMnRuRh", "space_group": "F-43m", "property": "orbital make-up of the electronic states", "method": {"name": "r²SCAN, with Löwdin's projections of the states", "program": "our DFT code", "known_error": "In our tests on 61 crystals, our DFT code and VASP agreed within 0.05 eV on a centre and 1 point on a share nine times in ten, but another choice of orbitals often changes a share by 10 to 60% of itself, and typically moves a centre by 0.1 eV, or by 0.3 for an early metal's d and 0.7 for a metal's p."}, "notes": ["Our DFT code projects the states on free atoms' orbitals, made orthogonal by Löwdin's method, and our own script averages over energy, so counts and shares are approximate.", "A shell's centre is the mean energy of the middle 80% of its filled states, over all its element's atoms, and its marks are the means around their 10% and 90% points. Its count includes its share of the bonds, so a formally empty shell has one too.", "Energies are from the Fermi level, and states are counted down to −12 eV, or −17 for Hf 5d. A shell may have gaps between its marks, so its centre is a mean and needn't be a level. Weight in a distant band can pull a mark far out, and the centre too.", "Densities of states are of both spins, and are converged to about 5%, except beside narrow peaks and in dips. Those at the Fermi level are averaged over about 0.1 eV, so beside a steep edge they take in its tail.", "The rest of the states lies in shells that aren't named, such as most elements' outer s, or in no orbital, as between the atoms. Most metals' empty p shells aren't projected on, so their neighbours' counts and shares take in part of that weight.", "These states are calculated without spin–orbit coupling, which would split Hf 5d.", "The remaining notes are on the crystal's structure and ground state.", "r²SCAN can give a metal moments that are too large, or that the real one lacks, and can choose the wrong order."], "caution": "The crystal's structure or ground state is in some doubt; see the notes after the results.", "values": {"filled_shells": {"Hf 5d": {"electrons_per_atom": 2.9, "centre_eV": -2.92, "lower_mark_eV": -4.7, "upper_mark_eV": -0.9}, "Mn 3d": {"electrons_per_atom": 5.5, "centre_eV": -2.78, "lower_mark_eV": -4.4, "upper_mark_eV": -0.9}, "Ru 4d": {"electrons_per_atom": 7.6, "centre_eV": -2.15, "lower_mark_eV": -4.2, "upper_mark_eV": -0.7}, "Rh 4d": {"electrons_per_atom": 8.3, "centre_eV": -2.88, "lower_mark_eV": -4.5, "upper_mark_eV": -1.2}}, "states_at_the_fermi_level_per_eV_per_atom": 0.54, "mean_states_per_eV_per_atom_in_ranges_from_the_fermi_level": {"−1.5 to 0 eV": 1.07, "−0.3 to 0 eV": 0.68, "0 to 0.3 eV": 0.44, "0 to 1.5 eV": 0.42}, "shares_at_the_fermi_level_percent": {"Ru 4d": 26, "Hf 5d": 22, "Rh 4d": 14, "Mn 3d": 12, "the rest": 25}, "states_at_the_fermi_level_per_eV_per_atom_of_its_element": {"Hf 5d": 0.47, "Mn 3d": 0.27, "Ru 4d": 0.57, "Rh 4d": 0.31}}, "structure": {"cell": {"a": 6.284}, "sites": [["Hf", "4a", 0, 0, 0], ["Mn", "4b", 0.5, 0.5, 0.5], ["Ru", "4c", 0.25, 0.25, 0.25], ["Rh", "4d", 0.75, 0.75, 0.75]], "relaxed_in": "r²SCAN", "starting_structure": "a calculated one from the Alexandria database"}, "ground_state": {"method": "r²SCAN", "program": "our DFT code", "energy_above_hull_meV_per_atom": 49, "magnetic_order": "antiferromagnetic"}, "notes_on_the_results": {"notes": ["Within 1.5 eV of the Fermi level the density of states, per eV and atom and averaged over about 0.1 eV, is highest (1.89) at −1.40 eV. Within 1.5 eV of the Fermi level it is lowest (0.20) at +0.80 eV.", "The remaining notes are on the crystal's structure and ground state.", "In its magnetic order, a distortion shifts atoms by up to 0.02 Å, which is averaged out in the structure that is given."]}, "run_times": {"this_property": ["Our DFT code, r²SCAN single point with density of states (16 atoms, 9×9×9 k-mesh, 17×17×17 k-mesh for the density of states, spin-polarised): 11 min on 16 vCPUs (Intel Xeon)."]}}